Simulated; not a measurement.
{"material": "GaTe on BiOBr", "family": "stacked monolayers of unlike semiconductors", "design": {"first": "BiOBr", "second": "GaTe"}, "what": "The band offsets of one monolayer on another. The barrier for an electron is the second sheet's conduction edge less the first's, and for a hole the first's valence edge less the second's. Where a sheet's two faces are of different elements, the one named last faces the other sheet. A polar sheet's free structure may be given either way up. No sheet's stability was tested. Structures are Cartesian, in Å.", "method": "Each free sheet is relaxed in r²SCAN+rVV10 within its structure type, after a rough relaxation in PBEsol. Its band edges against the vacuum are HSE06's, with r²SCAN's shift by spin–orbit coupling. A slightly strained common cell, relaxed in r²SCAN+rVV10, adds the dipole that joining makes. It stands for a twisted or incommensurate stack, on which the spacing and binding depend. The sheets' mixing of states and screening of each other are left out, as are excitons, and an alloy is one ordered cell. All is in VASP, without spin polarisation.", "check_against_measurements": {"summary": "No barrier for electrons was scored against a measurement in this family. Five between dichalcogenides of Mo, W or Pt were missed by 0.07 eV on average (Baranowski 2017, Li 2021, Catanzaro 2023, Zhao 2024, Zhang 2025). The one that was found for another sheet, from MoS₂ into BN, is converted from two measurements for holes that disagree (Xing 2020, Huberich 2026), and the calculation is 1.3 eV under their mean. The barrier for holes failed its check, mostly through doubtful measurements that it missed by up to 2.8 eV, as from WSe₂ into SnS₂ (Zribi 2019). It was 0.4 to 0.5 eV too small into BN from three dichalcogenides (Ulstrup 2019, Sushko 2020, Magorrian 2022), and 0.4 too large from MoSe₂ into PbI₂ (Xiao 2020). From WS₂ into GaS it is 0.97 eV, against 0.58 for stoichiometric GaS and 0.92 for a sulphur-poor film (Lu 2021). The least change below is a guess from those misses. No binding energy was checked.", "properties": {"barrier for electrons": {"bar": "unchecked", "least_change_taken_as_resolved": "0.6 eV"}}, "failed": {"barrier for holes": "an error in a change of 1.12 eV, against a bar of 0.35 and 1.07 for predicting no change, mostly through three doubtful measurements among nine"}}, "first": {"name": "BiOBr", "formula": "BiOBr", "structure_type": "square, like PbFCl", "edges_against_the_facing_vacuum_eV": {"r2SCAN": {"valence": -7.564, "conduction": -4.671}, "HSE06": {"valence": -7.965, "conduction": -4.554}, "HSE06_with_spin_orbit_shift": {"valence": -7.905, "conduction": -4.822}}, "edges_in_this_cell's_zone": ["0.43 Å⁻¹ from Γ", "Γ"], "gap_eV": 3.083, "least_direct_gap_eV": 3.576, "vacuum_rise_from_far_to_facing_side_eV": 0.0, "before_relaxing": {"symbols": ["Br", "Bi", "O", "O", "Bi", "Br"], "cell": [[3.876, 0.0, 0.0], [0.0, 3.876, 0.0], [0.0, 0.0, 19.5568]], "positions": [[0.0, 1.938, 7.0], [1.938, 0.0, 8.57], [0.0, 0.0, 9.7784], [1.938, 1.938, 9.7784], [0.0, 1.938, 10.9868], [1.938, 0.0, 12.5568]]}, "relaxed": {"symbols": ["Br", "Bi", "O", "O", "Bi", "Br"], "cell": [[3.898325, 0.0, 0.0], [0.0, 3.898325, 0.0], [0.0, 0.0, 19.696938]], "positions": [[0.0, 1.949162, 7.0], [1.949162, 0.0, 8.593389], [0.0, 0.0, 9.848469], [1.949162, 1.949162, 9.848469], [0.0, 1.949162, 11.103549], [1.949162, 0.0, 12.696938]]}}, "second": {"name": "GaTe", "formula": "GaTe", "structure_type": "like GaSe, with pairs of bonded cations", "edges_against_the_facing_vacuum_eV": {"r2SCAN": {"valence": -5.518, "conduction": -3.681}, "HSE06": {"valence": -5.756, "conduction": -3.521}, "HSE06_with_spin_orbit_shift": {"valence": -5.625, "conduction": -3.519}}, "edges_in_this_cell's_zone": ["0.13 Å⁻¹ from Γ", "M"], "gap_eV": 2.105, "least_direct_gap_eV": 2.52, "vacuum_rise_from_far_to_facing_side_eV": -0.0, "before_relaxing": {"symbols": ["Te", "Ga", "Ga", "Te"], "cell": [[4.004, 0.0, 0.0], [-2.002, 3.467566, 0.0], [0.0, 0.0, 18.819911]], "positions": [[0.0, 2.31171, 7.0], [0.0, 0.0, 8.189956], [0.0, 0.0, 10.629956], [0.0, 2.31171, 11.819911]]}, "relaxed": {"symbols": ["Te", "Ga", "Ga", "Te"], "cell": [[4.06497, 0.0, 0.0], [-2.032485, 3.520367, 0.0], [0.0, 0.0, 18.949462]], "positions": [[-0.0, 2.346911, 7.0], [-0.0, 0.0, 8.26209], [-0.0, 0.0, 10.687373], [-0.0, 2.346911, 11.949462]]}}, "alignment": "type II, with electrons in BiOBr and holes in GaTe, 0.79 eV apart", "barriers_from_first_into_second_eV": {"electron": 1.311, "hole": -2.289}, "stack": {"principal_strains": [[0.0216, -0.0074], [0.0076, -0.0203]], "spacing_A": 3.645, "rigid_binding_meV_per_A2": 11.36, "rise_of_second_sheet_by_the_dipole_eV": 0.008, "before_relaxing": {"symbols": ["Br", "Bi", "O", "O", "Bi", "Br", "Br", "Bi", "O", "O", "Bi", "Br", "Br", "Bi", "O", "O", "Bi", "Br", "Br", "Bi", "O", "O", "Bi", "Br", "Br", "Bi", "O", "O", "Bi", "Br", "Br", "Bi", "O", "O", "Bi", "Br", "Br", "Bi", "O", "O", "Bi", "Br", "Br", "Bi", "O", "O", "Bi", "Br", "Br", "Bi", "O", "O", "Bi", "Br", "Br", "Bi", "O", "O", "Bi", "Br", "Br", "Bi", "O", "O", "Bi", "Br", "Te", "Ga", "Ga", "Te", "Te", "Ga", "Ga", "Te", "Te", "Ga", "Ga", "Te", "Te", "Ga", "Ga", "Te", "Te", "Ga", "Ga", "Te", "Te", "Ga", "Ga", "Te", "Te", "Ga", "Ga", "Te", "Te", "Ga", "Ga", "Te", "Te", "Ga", "Ga", "Te", "Te", "Ga", "Ga", "Te", "Te", "Ga", "Ga", "Te", "Te", "Ga", "Ga", "Te"], "cell": [[12.261427, 0.0, 0.0], [-3.880574, 13.824873, 0.0], [0.0, 0.0, 28.1114]], "positions": [[9.150129, 3.142017, 7.0], [7.887232, 5.65563, 8.593389], [9.735634, 5.027226, 9.848469], [7.301726, 3.77042, 9.848469], [9.150129, 3.142017, 11.103549], [7.887232, 5.65563, 12.696938], [4.098542, 13.19647, 7.0], [6.71622, 1.88521, 8.593389], [8.564622, 1.256807, 9.848469], [6.130714, 0.0, 9.848469], [4.098542, 13.19647, 11.103549], [6.71622, 1.88521, 12.696938], [6.624335, 8.169243, 7.0], [5.361439, 10.682856, 8.593389], [7.209841, 10.054453, 9.848469], [4.775933, 8.797646, 9.848469], [6.624335, 8.169243, 11.103549], [5.361439, 10.682856, 12.696938], [5.453323, 4.398824, 7.0], [4.190427, 6.912436, 8.593389], [6.038829, 6.284033, 9.848469], [3.604921, 5.027227, 9.848469], [5.453323, 4.398824, 11.103549], [4.190427, 6.912436, 12.696938], [4.282311, 0.628404, 7.0], [3.019415, 3.142016, 8.593389], [4.867817, 2.513613, 9.848469], [2.433909, 1.256807, 9.848469], [4.282311, 0.628404, 11.103549], [3.019415, 3.142016, 12.696938], [2.92753, 9.42605, 7.0], [1.664634, 11.939663, 8.593389], [3.513036, 11.311259, 9.848469], [1.079128, 10.054453, 9.848469], [2.92753, 9.42605, 11.103549], [1.664634, 11.939663, 12.696938], [1.756518, 5.65563, 7.0], [0.493622, 8.169243, 8.593389], [2.342024, 7.54084, 9.848469], [-0.091884, 6.284033, 9.848469], [1.756518, 5.65563, 11.103549], [0.493622, 8.169243, 12.696938], [0.585506, 1.88521, 7.0], [-0.67739, 4.398823, 8.593389], [1.171012, 3.77042, 9.848469], [10.998532, 2.513614, 9.848469], [0.585506, 1.88521, 11.103549], [-0.67739, 4.398823, 12.696938], [7.795347, 11.939663, 7.0], [10.413025, 0.628403, 8.593389], [0.0, 0.0, 9.848469], [5.946945, 12.568066, 9.848469], [7.795347, 11.939663, 11.103549], [10.413025, 0.628403, 12.696938], [-0.769275, 10.682857, 7.0], [-2.032171, 13.196469, 8.593389], [-0.183769, 12.568066, 9.848469], [-2.617677, 11.31126, 9.848469], [-0.769275, 10.682857, 11.103549], [-2.032171, 13.196469, 12.696938], [-1.940287, 6.912437, 7.0], [9.058244, 9.426049, 8.593389], [-1.354781, 8.797646, 9.848469], [8.472738, 7.54084, 9.848469], [-1.940287, 6.912437, 11.103549], [9.058244, 9.426049, 12.696938], [6.561212, 8.234509, 21.1114], [6.59564, 10.538654, 19.84931], [6.59564, 10.538654, 17.424027], [6.561212, 8.234509, 16.161938], [8.553141, 4.778291, 21.1114], [8.587569, 7.082436, 19.84931], [8.587569, 7.082436, 17.424027], [8.553141, 4.778291, 16.161938], [10.54507, 1.322073, 21.1114], [10.579498, 3.626218, 19.84931], [10.579498, 3.626218, 17.424027], [10.54507, 1.322073, 16.161938], [2.474069, 8.234509, 21.1114], [2.508498, 10.538654, 19.84931], [2.508498, 10.538654, 17.424027], [2.474069, 8.234509, 16.161938], [4.465999, 4.778291, 21.1114], [4.500427, 7.082436, 19.84931], [4.500427, 7.082436, 17.424027], [4.465999, 4.778291, 16.161938], [6.457928, 1.322073, 21.1114], [6.492356, 3.626218, 19.84931], [6.492356, 3.626218, 17.424027], [6.457928, 1.322073, 16.161938], [4.569283, 11.690727, 21.1114], [8.484285, 0.17, 19.84931], [8.484285, 0.17, 17.424027], [4.569283, 11.690727, 16.161938], [-1.613073, 8.234509, 21.1114], [-1.578645, 10.538654, 19.84931], [-1.578645, 10.538654, 17.424027], [-1.613073, 8.234509, 16.161938], [0.378856, 4.778291, 21.1114], [0.413284, 7.082436, 19.84931], [0.413284, 7.082436, 17.424027], [0.378856, 4.778291, 16.161938], [2.370785, 1.322073, 21.1114], [2.405213, 3.626218, 19.84931], [2.405213, 3.626218, 17.424027], [2.370785, 1.322073, 16.161938], [0.48214, 11.690727, 21.1114], [4.397142, 0.17, 19.84931], [4.397142, 0.17, 17.424027], [0.48214, 11.690727, 16.161938], [8.656425, 11.690727, 21.1114], [0.31, 0.17, 19.84931], [0.31, 0.17, 17.424027], [8.656425, 11.690727, 16.161938]]}, "relaxed": {"symbols": ["Br", "Bi", "O", "O", "Bi", "Br", "Br", "Bi", "O", "O", "Bi", "Br", "Br", "Bi", "O", "O", "Bi", "Br", "Br", "Bi", "O", "O", "Bi", "Br", "Br", "Bi", "O", "O", "Bi", "Br", "Br", "Bi", "O", "O", "Bi", "Br", "Br", "Bi", "O", "O", "Bi", "Br", "Br", "Bi", "O", "O", "Bi", "Br", "Br", "Bi", "O", "O", "Bi", "Br", "Br", "Bi", "O", "O", "Bi", "Br", "Br", "Bi", "O", "O", "Bi", "Br", "Te", "Ga", "Ga", "Te", "Te", "Ga", "Ga", "Te", "Te", "Ga", "Ga", "Te", "Te", "Ga", "Ga", "Te", "Te", "Ga", "Ga", "Te", "Te", "Ga", "Ga", "Te", "Te", "Ga", "Ga", "Te", "Te", "Ga", "Ga", "Te", "Te", "Ga", "Ga", "Te", "Te", "Ga", "Ga", "Te", "Te", "Ga", "Ga", "Te", "Te", "Ga", "Ga", "Te"], "cell": [[12.261427, 0.0, 0.0], [-3.880574, 13.824873, 0.0], [0.0, 0.0, 28.278638]], "positions": [[9.150475, 3.140188, 7.00068], [7.885876, 5.652877, 8.587968], [9.735039, 5.025475, 9.838732], [7.300289, 3.7715, 9.824282], [9.150077, 3.141003, 11.07419], [7.874792, 5.669283, 12.647928], [4.097514, 13.194485, 7.00051], [6.715865, 1.88302, 8.5883], [8.565129, 1.253986, 9.834283], [6.12948, -0.002226, 9.825296], [4.098272, 13.190928, 11.074732], [6.724923, 1.899602, 12.62981], [6.624154, 8.167405, 7.000432], [5.363016, 10.679247, 8.58776], [7.211348, 10.050639, 9.838788], [4.774096, 8.793688, 9.827523], [6.624776, 8.166933, 11.083921], [5.374117, 10.665819, 12.654246], [5.452126, 4.396638, 7.0], [4.192823, 6.911008, 8.587575], [6.036545, 6.282625, 9.838168], [3.60212, 5.026593, 9.828311], [5.451871, 4.398482, 11.079266], [4.190808, 6.911879, 12.674504], [4.281733, 0.625094, 7.001302], [3.020125, 3.140799, 8.586525], [4.865039, 2.511835, 9.8407], [2.434508, 1.254539, 9.82678], [4.279661, 0.624901, 11.075689], [3.015793, 3.143345, 12.673351], [2.925856, 9.422829, 7.000365], [1.665238, 11.935759, 8.588195], [3.513893, 11.306668, 9.839162], [1.079054, 10.050928, 9.829718], [2.929089, 9.420536, 11.079862], [1.686206, 11.943633, 12.65585], [1.755883, 5.652681, 7.001867], [0.493957, 8.167122, 8.588097], [2.341319, 7.536567, 9.842327], [-0.092388, 6.282697, 9.827867], [1.758284, 5.654059, 11.078504], [0.490294, 8.165836, 12.675127], [0.586995, 1.883075, 7.001942], [-0.678647, 4.396545, 8.588046], [1.17151, 3.768072, 9.84188], [11.00015, 2.509133, 9.825104], [0.587188, 1.882802, 11.075785], [-0.699912, 4.386947, 12.650116], [7.796094, 11.936423, 7.000926], [10.412677, 0.625296, 8.587872], [0.002896, -0.003297, 9.839173], [5.947753, 12.561318, 9.823114], [7.795759, 11.934831, 11.080393], [10.409659, 0.604726, 12.631807], [-0.768489, 10.679291, 7.001054], [-2.03409, 13.192252, 8.586842], [-0.184483, 12.565808, 9.841879], [-2.615345, 11.307823, 9.828636], [-0.771334, 10.679493, 11.079485], [-2.027913, 13.190496, 12.674515], [-1.939093, 6.910268, 7.001136], [9.056596, 9.422316, 8.587926], [-1.355216, 8.797031, 9.843011], [8.47451, 7.53941, 9.826207], [-1.940408, 6.912379, 11.078676], [9.055283, 9.425498, 12.672901], [6.555935, 8.229945, 21.273917], [6.601884, 10.55234, 19.997569], [6.601795, 10.551188, 17.568832], [6.557064, 8.229081, 16.27798], [8.547689, 4.772633, 21.274301], [8.590008, 7.093891, 19.998759], [8.589969, 7.094816, 17.569528], [8.555807, 4.759338, 16.312518], [10.542436, 1.316903, 21.275612], [10.587374, 3.641129, 20.00477], [10.590852, 3.645309, 17.587016], [10.542071, 1.327478, 16.328307], [2.471164, 8.22853, 21.27299], [2.512942, 10.551618, 19.999969], [2.510134, 10.551571, 17.576044], [2.473016, 8.233582, 16.292898], [4.461611, 4.775414, 21.276824], [4.508197, 7.096254, 19.996897], [4.51, 7.096997, 17.568205], [4.467752, 4.771586, 16.28828], [6.451309, 1.315369, 21.274314], [6.495405, 3.63858, 20.002687], [6.493638, 3.638934, 17.578589], [6.447207, 1.305736, 16.32918], [4.564893, 11.683564, 21.273797], [8.49056, 0.183653, 20.004984], [8.490138, 0.182621, 17.587348], [4.557384, 11.696656, 16.306829], [-1.619275, 8.22687, 21.272871], [-1.57859, 10.549231, 20.000162], [-1.583136, 10.547033, 17.572665], [-1.618494, 8.22159, 16.292955], [0.377847, 4.77424, 21.275214], [0.41934, 7.096561, 19.999664], [0.420278, 7.101392, 17.575724], [0.38666, 4.776967, 16.313671], [2.364863, 1.318237, 21.278638], [2.414824, 3.640193, 20.000613], [2.420328, 3.639231, 17.576516], [2.365015, 1.318544, 16.296628], [0.474805, 11.681901, 21.273239], [4.397844, 0.181182, 20.004286], [4.391024, 0.17823, 17.58193], [0.463641, 11.680215, 16.308439], [8.649683, 11.685236, 21.275749], [0.318132, 0.183775, 20.000957], [0.321665, 0.180646, 17.576913], [8.644905, 11.688552, 16.285569]]}}, "run_times": ["r²SCAN+rVV10 relaxation of a free sheet in VASP, on 8×8 k-points, 2 runs (4 to 6 atoms): 214 to 520 s each on 16 vCPUs (AMD EPYC).", "r²SCAN and HSE06 bands of a free sheet in VASP, on 12×12 k-points, 2 runs (4 to 6 atoms): 243 to 623 s each on 16 vCPUs (AMD EPYC, Intel Xeon).", "r²SCAN bands of a free sheet with spin–orbit coupling in VASP, on 24×24 k-points, 2 runs (4 to 6 atoms): 733 to 736 s each on 16 vCPUs (AMD EPYC).", "r²SCAN+rVV10 search for the stack's spacing in VASP, on 2×2 k-points (114 atoms): 4,468 s on 60 vCPUs (AMD EPYC).", "r²SCAN+rVV10 relaxation of the stack in VASP, on 2×2 k-points (114 atoms): 4,985 s on 60 vCPUs (AMD EPYC).", "r²SCAN+rVV10 energy and dipole of the stack in VASP, on 2×2 k-points (114 atoms): 1,987 s on 60 vCPUs (Intel Xeon).", "r²SCAN+rVV10 energy and dipole of the stack's lower sheet in VASP, on 2×2 k-points (66 atoms): 1,580 s on 60 vCPUs (Intel Xeon).", "r²SCAN+rVV10 energy and dipole of the stack's upper sheet in VASP, on 2×2 k-points (48 atoms): 760 s on 60 vCPUs (AMD EPYC)."]}